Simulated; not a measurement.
{"formula": "Tb(SeO3)Cl", "space_group": "Pnma", "property": "lattice thermal conductivity", "of": {"temperature_K": 300}, "method": {"name": "the phonons' Boltzmann equation with three-phonon, four-phonon and isotope scattering, and wave-like tunnelling between branches, on forces from r²SCAN", "program": "Our DFT code, phono3py 4.13 and FourPhonon 1.3, with our own scripts for the force constants", "known_error": "In our test of r²SCAN near 300 K on 44 crystals that are bonded in three dimensions, it lay typically 13% above single crystals' measured values and 50% above polycrystals', and one in ten was off by a factor of 2."}, "notes": ["The crystal is taken as perfectly ordered, and any mixing of its elements on one kind of site, as in a solid solution, would usually lower the conductivity, and greatly if their masses differ widely.", "The conductivity is a mean over directions, for the perfect lattice as it is at 0 K, whether or not that survives to this temperature.", "The force constants were fitted to the forces in 58 randomly displaced supercells, with Born charges found by perturbation theory in our DFT code with r²SCAN.", "The strongest bonds set the cubic forces' share, which says little of a loosely held atom.", "The carriers' medians are weighted by the heat that each mode carries, and that of the free path needn't be the product of the other two. These medians follow whichever modes still carry the heat, so more scattering can raise them.", "The carriers' speed along a direction is only its part that way, and the figures that name no direction are of the mean.", "Branches are counted from the lowest at each wavevector.", "The phonons' mesh has 245 wavevectors, and a listed mode's share of the heat is that of all its equivalent wavevectors together. The modes nearest Γ also stand for the longer waves that the mesh misses, so their shares, and those of the lowest frequencies, depend on the mesh. The four-phonon rates are sampled at random, so the lifetime and share of a mode that is scattered mostly that way can be far off.", "Tunnelling between branches is in the conductivity, and is left out of the shares of the heat and of the medians.", "The 4f levels of Tb, which scatter phonons and hold heat in a real crystal, are left out.", "An element's sites are numbered in the order in which the structure lists them.", "Wavevectors q are in the reciprocal axes of the conventional cell.", "Our tests of these vibrations against measurement had no crystal with a partly filled 4f shell in the core.", "The remaining notes are on the crystal's structure and ground state.", "Tb is calculated as trivalent, with its 4f electrons held in the core, so their moment and levels are left out. Its PAW file is pslibrary's, regenerated with an added f projector that was set by agreement with VASP.", "Tb's filled 4f level can really lie above the anions' bands, and narrow the gap greatly.", "The gap in r²SCAN is usually too narrow, unless a real 4f level lies inside it."], "values": {"conductivity_W_per_m_K": 2.1, "conductivity_by_axis_W_per_m_K": {"a": 1.1, "b": 3.3, "c": 1.8}, "isotopically_pure_conductivity_W_per_m_K": 2.1, "conductivity_in_100_nm_grains_W_per_m_K": 1.7, "conductivity_by_axis_within_one_100_nm_grain_W_per_m_K": {"a": 0.86, "b": 2.7, "c": 1.4}, "frequency_below_which_heat_is_carried_in_100_nm_grains_cm-1": {"50%": 46, "90%": 173}, "percent_of_heat_by_the_lowest_three_branches_in_100_nm_grains": 58, "lattice_thermal_diffusivity_mm2_per_s": 1.1, "isochoric_heat_capacity_MJ_per_m3_K": 1.79, "heat_carriers": {"median_free_path_nm": 19, "median_speed_km_per_s": 2.2, "median_lifetime_ps": 6.8, "percent_of_heat_capacity_that_carries_half_the_heat": 1.2}, "heat_carriers_along_the_best_direction": {"median_speed_km_per_s": 2.3, "median_lifetime_ps": 6.2, "percent_of_heat_capacity_that_carries_half_the_heat": 0.67}, "heat_carriers_along_the_worst_direction": {"median_speed_km_per_s": 1.5, "median_lifetime_ps": 8.5, "percent_of_heat_capacity_that_carries_half_the_heat": 0.36}, "frequency_below_which_heat_is_carried_cm-1": {"50%": 44, "90%": 148}, "percent_of_heat_by_frequency_cm-1": {"0 to 50": 68, "50 to 100": 15, "100 to 150": 7, "150 to 200": 3, "200 to 250": 1, "250 to 300": 1, "over 300": 5}, "percent_of_heat_by_branch": {"1": 17, "2": 27, "3": 21, "4": 8, "5": 1, "6": 1, "7 to 72": 25}, "modes_that_carry_the_most_heat": [{"branch": 2, "at": "q = (0, 1/7, 0)", "equivalent_wavevectors": 2, "frequency_cm-1": 14, "speed_km_per_s": 2.0, "lifetime_ps": 110, "percent_of_heat": 3.4}, {"branch": 3, "at": "q = (1/7, 1/7, 0)", "equivalent_wavevectors": 4, "frequency_cm-1": 41, "speed_km_per_s": 5.3, "lifetime_ps": 8.8, "percent_of_heat": 3.1}, {"branch": 2, "at": "q = (1/7, 0, 1/5)", "equivalent_wavevectors": 4, "frequency_cm-1": 19, "speed_km_per_s": 2.3, "lifetime_ps": 37, "percent_of_heat": 2.7}, {"branch": 3, "at": "q = (0, 1/7, 0)", "equivalent_wavevectors": 2, "frequency_cm-1": 40, "speed_km_per_s": 5.5, "lifetime_ps": 12, "percent_of_heat": 2.6}, {"branch": 2, "at": "q = (2/7, 1/7, 1/5)", "equivalent_wavevectors": 8, "frequency_cm-1": 42, "speed_km_per_s": 4.1, "lifetime_ps": 7.0, "percent_of_heat": 2.3}, {"branch": 2, "at": "q = (1/7, 1/7, 2/5)", "equivalent_wavevectors": 8, "frequency_cm-1": 46, "speed_km_per_s": 4.0, "lifetime_ps": 7.5, "percent_of_heat": 2.3}, {"branch": 2, "at": "q = (1/7, 1/7, 1/5)", "equivalent_wavevectors": 8, "frequency_cm-1": 39, "speed_km_per_s": 3.2, "lifetime_ps": 8.4, "percent_of_heat": 2.0}, {"branch": 3, "at": "q = (2/7, 1/7, 2/5)", "equivalent_wavevectors": 8, "frequency_cm-1": 46, "speed_km_per_s": 3.9, "lifetime_ps": 6.8, "percent_of_heat": 1.9}], "heat_capacity_weighted_anharmonic_linewidth_percent_of_frequency": 3.1, "cubic_forces_at_classical_thermal_displacements_percent_of_harmonic": 16, "four_phonon_percent_of_heat_carrying_phonons_scattering": 23, "tunnelling_percent_of_conductivity": 12}, "structure": {"cell": {"a": 7.308, "b": 6.977, "c": 8.832}, "sites": [["Tb", "4c", 0.1046, 0.25, 0.0385], ["Se", "4c", 0.2117, 0.25, 0.6319], ["Cl", "4c", 0.4376, 0.25, 0.1841], ["O", "4c", 0.2507, 0.25, 0.8185], ["O", "8d", 0.1413, 0.5736, 0.069]], "relaxed_in": "r²SCAN", "starting_structure": "a calculated one from the Materials Project"}, "ground_state": {"method": "r²SCAN", "program": "our DFT code", "energy_above_hull_meV_per_atom": 0, "magnetic_order_without_4f_moments": "none"}, "notes_on_the_results": {"notes": ["The conductivity would be 32% higher without four-phonon scattering, and unchanged in the relaxation-time approximation.", "Our own correction for the longest sound waves, which phono3py's mesh samples poorly, gives 11% of the conductivity.", "The grains' walls are taken to scatter every phonon. The conductivity in grains includes 0.25 W/(m K) of tunnelling, which was calculated again with the walls' scattering added to the modes' widths. The values by axis within one grain include tunnelling.", "Tunnelling isn't calculated again for the mean values without four-phonon scattering and with one isotope of each element, but is held at 0.25 W/(m K).", "By the fitted force constants, the lowest optical mode at Γ is 40 cm⁻¹, moving the atoms mostly along b, with 46% of its kinetic energy on Tb, 36% on Se and 14% on O (13% on O2); and the lowest mode of the waves that double the cell, at q = (1/2, 0, 0), is 26 cm⁻¹, moving the atoms mostly along b, with 48% of its kinetic energy on Tb, 25% on Se, 14% on O (12% on O2) and 12% on Cl. Under 40 cm⁻¹ the fit can be off by tens of cm⁻¹, and can hide a weak instability. A mode can be low because its atoms are heavy, so these shares needn't show which atom is held most loosely.", "A separate calculation of its harmonic spectrum, by frozen waves, found no imaginary mode at its own wavevectors."]}, "run_times": {"this_property": ["Drawing of randomly displaced supercells: 2 s on 4 vCPUs (AMD EPYC).", "Our DFT code, r²SCAN single point, 62 runs: from 10 s (72 atoms, 4 k-points) to 43 s (120 atoms, 6 k-points) on 16 vCPUs (AMD EPYC), summing to 20 min.", "Our DFT code, r²SCAN DFPT permittivity and Born charges with their ground state (24 atoms, 24 k-points, 96-point k-mesh for the field's response in a reduced basis): 3.5 min on 16 vCPUs (AMD EPYC).", "phono3py and FourPhonon, phonon Boltzmann transport with three-phonon scattering and randomly sampled four-phonon processes, after a fit of force constants to given forces (24 atoms, 245 three-phonon q-points): 5.3 min on 16 vCPUs (AMD EPYC).", "Together these used 7.6 vCPU-hours."]}}